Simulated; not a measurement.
{"formula": "MgCrV3S8", "space_group": "R3m", "property": "Bader charges", "method": {"name": "r²SCAN, with Bader's analysis of the density", "program": "our DFT code", "known_error": "In our tests on over 100 crystals, our DFT code's and VASP's mean charges of an element differed by 0.01 e in the median, and by about 0.3 e at most, in perchlorates, where our DFT code's match a calculation with all the electrons."}, "notes": ["Sites are numbered by element in the order of the structure's list, and are given only where an element's atoms differ by 0.05 e or more.", "A Bader charge is not an oxidation state: in a salt it's usually smaller, and in an alloy it also counts how the atoms share the space.", "Our own script averages the atoms' charges, and gives any maximum of the density on a bond between two like atoms of a non-metal or metalloid to those atoms.", "Electrons between the atoms, as in an electride, count as an atom's unless the density has a maximum there.", "The remaining notes are on the crystal's structure and ground state.", "Without a U, r²SCAN can turn an insulating sulfide or selenide with moments into a metal, as r²SCAN did GaV₄S₈ in our tests, though most such metals had no gap in HSE06 either.", "r²SCAN can give a metal moments that are too large, or that the real one lacks, and can choose the wrong order."], "caution": "The crystal's structure or ground state is in some doubt; see the notes after the results.", "structure": {"cell": {"a": 6.945, "c": 17.455}, "sites": [["Mg", "3a", 0, 0, 0], ["Cr", "3a", 0, 0, 0.3707], ["V", "9b", 0.1861, 0.8139, 0.1995], ["S", "3a", 0, 0, 0.1355], ["S", "3a", 0, 0, 0.6194], ["S", "9b", 0.1621, 0.8379, 0.454], ["S", "9b", 0.1826, 0.8174, 0.9466]], "relaxed_in": "r²SCAN", "starting_structure": "a calculated one from the Materials Project"}, "values": {"mean_charges_e": {"Mg": 1.67, "Cr": 1.4, "V": 1.59, "S": -0.98}, "charges_of_unlike_sites_e": {"S1": -1.11, "S2": -0.88, "S3": -0.86, "S4": -1.09}, "mean_basin_volumes_Å3": {"Mg": 6.1, "Cr": 9.8, "V": 9.2, "S": 25.0}}, "ground_state": {"method": "r²SCAN", "program": "our DFT code", "energy_above_hull_meV_per_atom": 39, "magnetic_order": "ferromagnetic", "kind_of_order_is_decided_in_this_method": false}, "notes_on_the_results": {"notes": ["The remaining notes are on the crystal's structure and ground state.", "The magnetic order is undecided, since the lowest states are too close to rank with confidence."]}, "run_times": {"this_property": ["Our DFT code, r²SCAN single point with Bader charges (13 atoms, 8×8×8 k-mesh, spin-polarised): 44 s on 16 vCPUs (AMD EPYC)."]}}